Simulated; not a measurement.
{"formula": "K2MgCl4", "space_group": "I4/mmm", "property": "electronic permittivity and Born charges", "method": {"name": "HSE06 perturbation theory, with the ions held, on the structure from r²SCAN+rVV10", "program": "our DFT code", "known_error": "In our tests of HSE06 on 19 crystals without moments, the electronic permittivity was typically 2% from the measured one, and at worst 35% too low."}, "notes": ["The indices and the reflectance, at normal incidence, hold well below the gap and above the vibrations, and the polarisability is by Clausius and Mossotti's relation. A single permittivity is a mean over directions, and the single index and the reflectance follow from the mean electronic permittivity. The principal indices are listed lowest first, and the birefringence is their spread.", "Tensors have x along a and y in the plane of a and b, and a Born tensor is that of the atom at its site's listed position, with a row for each direction of the field. An element's sites are numbered in the structure's order.", "The structure's stability wasn't tested in HSE06.", "The remaining notes are on the crystal's structure and ground state.", "The gap of a halide in r²SCAN+rVV10 is typically 25 to 35% too narrow, by our tests."], "caution": "The crystal's structure or ground state is in some doubt; see the notes after the results.", "structure": {"cell": {"a": 4.896, "c": 15.502}, "sites": [["K", "4e", 0, 0, 0.3583], ["Mg", "2a", 0, 0, 0], ["Cl", "4c", 0, 0.5, 0], ["Cl", "4e", 0, 0, 0.1612]], "relaxed_in": "r²SCAN+rVV10", "starting_structure": "a calculated one from the Materials Project"}, "values": {"electronic_permittivity": 2.45, "refractive_index": 1.57, "principal_refractive_indices": [1.562, 1.569, 1.569], "birefringence": 0.008, "reflectance_below_the_gap": 0.049, "electronic_polarisability_Å3_per_formula_unit": 14.5, "electronic_permittivity_tensor": [[2.46, 0, 0], [0, 2.46, 0], [0, 0, 2.44]], "born_charges_e": [{"site": "K", "mean": 1.2, "tensor": [[1.19, 0, 0], [0, 1.19, 0], [0, 0, 1.23]]}, {"site": "Mg", "mean": 2.17, "tensor": [[2.26, 0, 0], [0, 2.26, 0], [0, 0, 1.98]]}, {"site": "Cl1", "mean": -1.14, "tensor": [[-0.91, 0, 0], [0, -1.74, 0], [0, 0, -0.75]]}, {"site": "Cl2", "mean": -1.15, "tensor": [[-0.99, 0, 0], [0, -0.99, 0], [0, 0, -1.47]]}]}, "ground_state": {"method": "r²SCAN+rVV10", "program": "our DFT code", "energy_above_hull_meV_per_atom": 14, "magnetic_order": "none"}, "notes_on_the_results": {"notes": ["The remaining notes are on the crystal's structure and ground state.", "Only estimates put some other structures of this formula higher, so one may still be lower. They rest partly on a stored DFT result in ABINIT's r²SCAN, shifted by a fit to the scale of our DFT code's r²SCAN+rVV10, and partly on a structure that a learned potential relaxed, and DFT didn't."]}, "run_times": {"this_property": ["Our DFT code, HSE06 single point (7 atoms, 3×3×3 k-mesh): 7 s on 16 vCPUs (AMD EPYC).", "Our DFT code, HSE06 DFPT permittivity and Born charges with their ground state (7 atoms, 3×3×3 k-mesh, further k-points of its own for the field's response): 26 s on 16 vCPUs (AMD EPYC).", "Together these used 8.8 vCPU-minutes."]}}